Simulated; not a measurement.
{"material": "amorphous SiO₂/largely crystalline HfO₂ with an oxide layer of 50% Ge and 50% Ho", "family": "dipole layers between amorphous silica and largely crystalline hafnia", "design": {"dopant": "Ho", "codopant": "Ge", "share": 50}, "added_cations_1e14_per_cm2": {"Ge": 3.63, "Ho": 3.63}, "method": "Learned potentials made this structure. NEP89 quenched the two films, and PET-MAD relaxed them, and then, with every mass set to 25 u, melted the middle of the stack at 5000 K, held it at 3200 K for 4.5 ps, cooled it to 1400 K in 9 ps and then to 100 K, and relaxed it. r²SCAN in our DFT code at 500 eV (PAW, Γ point, dipole correction) then relaxed it for up to 12 steps, towards 0.12 eV/Å. Atoms tagged 0 stayed where the potentials put them, and those tagged 2 moved as one body. The undoped stacks' and crystalline oxides' values were calculated beforehand in our DFT code, with the same PAW files. A threshold shift is the vacuum step of a blank, which is the same stack with a layer of HfO₂, less this stack's. The learned potential is poor for open 4f shells, so it melted Y in place of Ho, and only the DFT relaxation tells the two apart. There Ho is trivalent, with its 4f electrons held in the core, so their levels are left out of the gap.", "check_against_measurements": "This method missed its check: for six elements, differences between mean shifts were 0.32 V off, where 0.25 was allowed and predicting no change gives 0.44. That supports a large change's direction, and not its size. The other quantities are unchecked. No measured shift was compared for Ge. No measured shift was compared for Ho.", "limits": "There is no silicon channel, gate metal or fixed charge, and the layer was put at the interface by hand. The potentials have no explicit long-range electrostatics. PET-MAD's energies favour large dipoles more than r²SCAN's do, so it probably exaggerates differences between layers. The slab's free faces can set its gap. The melt's height is fixed by an assumed volume for each oxide, which the added thickness mostly repeats.", "note": "This is one small glass. Its step scatters from glass to glass by 0.6 to 1.2 V, depending on the layer, so only the mean of many is a prediction. A state's shares are as our DFT code divides it among the atoms, and another division would give other shares.", "caution": "Some of these results are doubtful; see the notes after them.", "zero_of_the_shifts": "The blank only adds HfO₂ to HfO₂, which should shift nothing, yet its vacuum step lies 0.26 ± 0.05 V from that of the stack with no layer, for an unknown cause. So the zero of these shifts is unsure by about that much, and those from the blank were mostly more negative than the measured ones. This layer's mean shift is negative from the blank and positive from the stack with no layer, so the calculation doesn't show which way it moves a threshold.", "threshold_shift_of_all_cells_V": {"mean": -0.225, "standard_error": 0.069, "cells": 126, "mean_from_the_stack_with_no_layer": 0.033}, "r2SCAN": {"vacuum_step_hafnia_less_silica_eV": -1.423, "slab_gap_eV": 4.031, "highest_filled_state_shares": {"Si": 0.0, "O": 0.93, "Hf": 0.04, "Ge": 0.0, "Ho": 0.03}, "lowest_empty_state_shares": {"Si": 0.0, "O": 0.39, "Hf": 0.61, "Ge": 0.0, "Ho": 0.0}, "threshold_shift_V": -0.36, "largest_force_left_eV_per_angstrom": 0.107, "dopants": {"Ge": {"effective_coordination_number": 4.63, "oxygen_bond_angstrom": 1.803, "share_of_its_oxygens_on_Si": 0.33, "share_of_its_oxygens_on_Hf": 0.61}, "Ho": {"effective_coordination_number": 4.95, "oxygen_bond_angstrom": 2.219, "share_of_its_oxygens_on_Si": 0.5, "share_of_its_oxygens_on_Hf": 0.65}}, "Si_O_Si_bridges": 40, "oxygens_on_one_Si": 16, "O_O_bonds": 0}, "structure_from_the_learned_potentials": {"cell_angstrom": [10.5, 10.5, 29.0], "elements": "Si Si Si O O Si O Si O O O O O Si O Si O Si O O O Si O O Si O O O O O Si Si Si O Si Si O Si O O O O Si O Si O O O O O Si Si O O O Si Si O O O Si O O Si O O O O O O O O O O Hf O Hf Hf Hf O O Hf O O O O O O Hf Hf O Hf Hf O O Hf Hf O O Hf Hf Hf O O O Hf O Hf O Hf Hf O O O O O Hf O O Hf O O O O O O O O O O Hf O O O O O Hf O O Hf O O O Hf Ge Ho Ho O O Ho O Ho O O O O O O O O Ge O O Ge Ge O", "tags": "0111111110000101010111011111001000110011111001111100000000010000100101112111222211211221122121221212212121112212111211221111212112112221212222211111111111111111111111", "positions_angstrom": [[6.223, 4.49, 6.489], [6.291, 4.512, 9.64], [7.347, 0.339, 12.33], [4.125, 2.888, 12.159], [9.219, 3.864, 12.654], [1.736, 5.871, 10.169], [1.118, 4.913, 9.065], [1.229, 5.064, 15.839], [10.217, 4.55, 15.414], [4.187, 0.811, 5.838], [7.568, 8.087, 5.94], [6.368, 3.982, 8.017], [7.666, 4.291, 5.741], [4.646, 7.053, 12.716], [9.73, 7.758, 7.421], [4.454, 1.325, 11.949], [4.166, 2.169, 8.033], [1.137, 0.599, 15.189], [9.373, 4.705, 7.676], [8.263, 1.406, 13.121], [0.826, 1.006, 11.782], [1.819, 10.415, 12.352], [4.89, 8.663, 6.294], [1.436, 10.023, 13.924], [7.797, 4.684, 12.376], [4.738, 4.323, 10.086], [7.939, 6.294, 12.126], [6.519, 9.048, 10.392], [3.679, 10.112, 8.132], [10.27, 10.38, 7.149], [7.202, 10.158, 9.42], [9.988, 9.17, 8.163], [6.169, 7.696, 6.749], [6.127, 0.39, 8.314], [6.034, 7.544, 9.944], [4.0, 4.389, 11.543], [9.416, 6.224, 5.392], [9.2, 7.764, 5.887], [9.575, 3.359, 9.874], [2.485, 4.924, 11.256], [3.314, 0.455, 12.618], [2.409, 4.199, 15.136], [1.551, 8.222, 10.074], [8.571, 9.499, 8.84], [10.389, 3.931, 8.688], [4.884, 7.422, 11.106], [7.683, 0.685, 10.689], [6.667, 6.064, 9.807], [0.61, 6.985, 10.683], [3.418, 7.674, 13.522], [9.216, 4.729, 6.045], [3.746, 9.859, 6.512], [6.428, 7.874, 8.373], [5.076, 3.48, 5.884], [2.205, 9.547, 5.971], [0.645, 10.102, 5.816], [0.906, 2.618, 6.146], [0.977, 9.071, 8.783], [0.717, 1.18, 5.344], [7.125, 3.944, 11.013], [3.995, 2.358, 6.412], [5.842, 6.102, 6.451], [2.51, 2.918, 6.02], [4.596, 0.791, 8.795], [4.539, 0.962, 10.374], [0.59, 2.769, 7.766], [10.373, 3.712, 5.47], [1.933, 9.191, 11.293], [10.183, 8.895, 5.121], [7.145, 4.396, 13.87], [5.811, 0.767, 12.686], [4.646, 5.398, 12.632], [9.736, 4.56, 22.057], [5.945, 7.506, 13.605], [7.871, 4.717, 18.652], [7.593, 2.56, 15.763], [0.987, 0.425, 22.35], [6.236, 8.333, 23.447], [2.732, 3.087, 23.449], [6.236, 9.807, 22.058], [4.553, 3.294, 19.902], [8.006, 9.914, 18.224], [6.236, 1.835, 21.865], [1.502, 4.855, 17.434], [3.4, 3.032, 17.787], [4.484, 1.79, 23.822], [0.986, 1.795, 23.822], [4.526, 0.673, 20.171], [6.216, 2.023, 19.668], [9.736, 3.089, 23.45], [2.737, 9.81, 22.064], [9.71, 7.414, 19.768], [6.233, 3.086, 23.449], [9.648, 3.536, 18.385], [0.986, 7.043, 23.823], [9.739, 8.338, 23.451], [4.442, 9.753, 18.305], [2.736, 1.837, 21.864], [8.07, 8.56, 19.961], [4.486, 0.423, 22.349], [4.484, 5.672, 22.343], [9.091, 3.01, 14.585], [6.239, 7.084, 21.86], [6.263, 3.457, 17.981], [7.982, 1.79, 23.821], [0.939, 9.934, 18.418], [2.707, 0.496, 18.36], [2.84, 2.019, 19.679], [7.987, 7.04, 23.816], [0.985, 5.677, 22.347], [6.343, 7.483, 19.796], [0.982, 4.237, 23.876], [7.938, 0.704, 20.099], [5.979, 5.696, 19.02], [3.451, 5.599, 19.246], [4.484, 4.232, 23.871], [9.679, 1.989, 19.756], [0.946, 8.504, 19.901], [9.742, 1.84, 21.866], [2.737, 8.336, 23.449], [10.409, 1.588, 14.898], [4.424, 9.751, 16.282], [2.456, 1.478, 15.5], [9.676, 8.541, 17.949], [7.984, 4.233, 23.872], [1.138, 3.219, 19.782], [9.738, 9.81, 22.063], [8.079, 6.026, 20.252], [9.768, 0.646, 18.256], [6.235, 4.557, 22.057], [2.668, 7.306, 19.673], [4.69, 5.036, 16.675], [4.487, 7.038, 23.816], [2.735, 7.087, 21.863], [9.746, 7.089, 21.863], [6.091, 0.721, 18.056], [7.985, 5.672, 22.345], [4.428, 8.278, 19.954], [2.733, 4.56, 22.061], [7.986, 0.422, 22.35], [4.488, 9.48, 23.874], [7.984, 9.482, 23.875], [0.988, 9.486, 23.879], [6.311, 4.2, 15.799], [7.636, 7.665, 13.228], [9.437, 6.899, 16.279], [2.711, 8.436, 15.453], [4.919, 2.625, 15.409], [1.067, 9.934, 16.324], [6.145, 0.663, 15.777], [9.708, 5.956, 18.335], [9.555, 2.027, 11.39], [7.803, 10.027, 16.307], [1.191, 6.687, 15.648], [2.671, 7.113, 9.559], [6.252, 8.666, 18.2], [2.702, 8.406, 17.943], [7.788, 9.338, 12.663], [8.731, 7.564, 14.494], [7.698, 5.399, 16.681], [4.618, 4.504, 18.407], [0.908, 5.899, 20.144], [0.954, 0.726, 20.201], [0.533, 4.635, 18.843], [3.3, 2.938, 16.002], [7.863, 3.195, 20.036]]}, "structure_after_r2SCAN": {"cell_angstrom": [10.5, 10.5, 29.0], "elements": "Si Si Si O O Si O Si O O O O O Si O Si O Si O O O Si O O Si O O O O O Si Si Si O Si Si O Si O O O O Si O Si O O O O O Si Si O O O Si Si O O O Si O O Si O O O O O O O O O O Hf O Hf Hf Hf O O Hf O O O O O O Hf Hf O Hf Hf O O Hf Hf O O Hf Hf Hf O O O Hf O Hf O Hf Hf O O O O O Hf O O Hf O O O O O O O O O O Hf O O O O O Hf O O Hf O O O Hf Ge Ho Ho O O Ho O Ho O O O O O O O O Ge O O Ge Ge O", "tags": "0111111110000101010111011111001000110011111001111100000000010000100101112111222211211221122121221212212121112212111211221111212112112221212222211111111111111111111111", "positions_angstrom": [[6.223, 4.49, 6.489], [6.271, 4.48, 9.609], [7.312, 0.136, 12.216], [4.185, 2.825, 12.117], [9.136, 3.617, 12.596], [1.773, 5.846, 10.148], [1.116, 4.907, 9.056], [1.01, 4.595, 15.588], [9.964, 4.139, 15.256], [4.187, 0.811, 5.838], [7.568, 8.087, 5.94], [6.368, 3.982, 8.017], [7.666, 4.291, 5.741], [4.617, 6.953, 12.627], [9.73, 7.758, 7.421], [4.44, 1.242, 11.954], [4.166, 2.169, 8.033], [0.906, 0.182, 15.015], [9.373, 4.705, 7.676], [8.258, 1.19, 12.963], [0.805, 0.888, 11.618], [1.818, 10.33, 12.226], [4.89, 8.663, 6.294], [1.284, 9.745, 13.674], [7.735, 4.448, 12.306], [4.711, 4.299, 10.025], [7.857, 6.062, 12.142], [6.456, 9.017, 10.366], [3.679, 10.112, 8.132], [10.27, 10.38, 7.149], [7.165, 10.099, 9.371], [9.988, 9.17, 8.163], [6.169, 7.696, 6.749], [6.127, 0.39, 8.314], [6.002, 7.499, 9.918], [4.017, 4.318, 11.496], [9.416, 6.224, 5.392], [9.2, 7.764, 5.887], [9.582, 3.368, 9.882], [2.513, 4.894, 11.237], [3.247, 0.463, 12.65], [2.12, 3.699, 14.825], [1.629, 8.19, 10.003], [8.571, 9.499, 8.84], [10.389, 3.931, 8.688], [4.824, 7.347, 11.026], [7.636, 0.617, 10.623], [6.663, 6.031, 9.79], [0.701, 6.993, 10.697], [3.307, 7.45, 13.358], [9.216, 4.729, 6.045], [3.746, 9.859, 6.512], [6.428, 7.874, 8.373], [5.076, 3.48, 5.884], [2.205, 9.547, 5.971], [0.645, 10.102, 5.816], [0.906, 2.618, 6.146], [0.977, 9.071, 8.783], [0.717, 1.18, 5.344], [7.092, 3.805, 10.897], [3.995, 2.358, 6.412], [5.842, 6.102, 6.451], [2.51, 2.918, 6.02], [4.596, 0.791, 8.795], [4.515, 0.902, 10.374], [0.59, 2.769, 7.766], [10.373, 3.712, 5.47], [2.154, 9.178, 11.141], [10.183, 8.895, 5.121], [6.97, 4.006, 13.697], [5.784, 0.558, 12.646], [4.718, 5.305, 12.571], [9.398, 3.877, 21.715], [5.89, 7.514, 13.491], [7.569, 4.072, 18.348], [7.27, 2.04, 15.509], [0.649, -0.258, 22.008], [5.898, 7.65, 23.105], [2.394, 2.404, 23.107], [5.898, 9.124, 21.716], [4.26, 2.633, 19.655], [7.677, 9.28, 17.86], [5.897, 1.152, 21.522], [1.278, 4.344, 17.181], [3.107, 2.455, 17.547], [4.146, 1.107, 23.48], [0.647, 1.112, 23.48], [4.213, 0.005, 19.841], [5.905, 1.376, 19.353], [9.397, 2.406, 23.107], [2.399, 9.127, 21.721], [9.381, 6.774, 19.452], [5.894, 2.402, 23.107], [9.351, 2.886, 18.025], [0.648, 6.36, 23.481], [9.4, 7.654, 23.109], [4.125, 9.138, 18.026], [2.398, 1.154, 21.522], [7.741, 7.909, 19.635], [4.147, -0.26, 22.007], [4.145, 4.988, 22.0], [8.839, 2.562, 14.46], [5.9, 6.4, 21.518], [5.943, 2.84, 17.686], [7.643, 1.107, 23.478], [0.619, 9.304, 18.12], [2.382, -0.126, 18.071], [2.532, 1.389, 19.37], [7.648, 6.357, 23.474], [0.647, 4.993, 22.004], [6.015, 6.851, 19.471], [0.643, 3.554, 23.534], [7.602, 0.046, 19.744], [5.676, 5.062, 18.694], [3.192, 4.949, 19.068], [4.146, 3.548, 23.528], [9.361, 1.339, 19.412], [0.62, 7.844, 19.582], [9.403, 1.156, 21.524], [2.398, 7.652, 23.107], [10.178, 1.183, 14.835], [4.095, 9.198, 16.009], [2.21, 1.023, 15.399], [9.344, 7.896, 17.615], [7.646, 3.55, 23.53], [0.817, 2.56, 19.438], [9.4, 9.127, 21.72], [7.75, 5.379, 19.922], [9.444, 0.005, 17.927], [5.896, 3.874, 21.715], [2.347, 6.66, 19.354], [4.308, 4.377, 16.398], [4.149, 6.355, 23.474], [2.396, 6.404, 21.52], [9.408, 6.406, 21.521], [5.731, 0.118, 17.731], [7.646, 4.989, 22.003], [4.102, 7.637, 19.635], [2.394, 3.876, 21.718], [7.647, -0.262, 22.007], [4.15, 8.797, 23.532], [7.646, 8.799, 23.533], [0.65, 8.802, 23.537], [6.014, 3.65, 15.514], [7.602, 7.515, 13.149], [9.178, 6.248, 16.008], [2.38, 7.99, 15.219], [4.63, 2.1, 15.077], [0.77, 9.426, 16.04], [5.74, 0.108, 15.495], [9.404, 5.299, 18.049], [9.526, 1.892, 11.257], [7.432, 9.51, 15.974], [0.97, 6.204, 15.402], [2.689, 7.052, 9.438], [5.925, 8.044, 17.874], [2.384, 7.795, 17.633], [7.836, 9.154, 12.506], [8.722, 7.384, 14.38], [7.391, 4.848, 16.404], [4.314, 3.867, 18.163], [0.597, 5.235, 19.829], [0.608, 0.065, 19.871], [0.226, 3.992, 18.513], [3.063, 2.517, 15.756], [7.568, 2.544, 19.713]]}, "notes_on_the_results": {"known_limit": "Where our DFT code holds a lanthanide's 4f shell in the core, it uses pslibrary's PAW files with an added f projector. That projector was set by agreement with VASP, so a repeat in VASP isn't wholly independent. "}, "run_times": ["melt and quench of 2 cells with the learned potential PET-MAD, 64 runs (166 atoms): 2,345 to 5,804 s each on 4 vCPUs (AMD EPYC, Intel Xeon).", "r²SCAN relaxation in our DFT code, 127 runs (166 atoms): 104 to 1,293 s each on 16 vCPUs (AMD EPYC, Intel Xeon).", "HSE06 single point in our DFT code, 4 runs (166 atoms): 643 to 992 s each on 16 vCPUs (AMD EPYC)."]}